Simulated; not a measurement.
{"material": "amorphous BNbO₄ on Ge", "family": "amorphous insulators on silicon, germanium and other cubic channels", "design": {"channel": "Ge", "host": "B", "guest": "Nb", "share": 0.5, "nitrogen": 0}, "what": "one cell of amorphous BNbO₄", "formula": "Nb18B18O72", "method": "Quenched from the melt with the learned potential PET-MAD, which also gave the vibrations, and relaxed with its cell in r²SCAN (our DFT code). The gap with vibrations is from one snapshot, so its difference from the gap at rest is noisy. A gap is at Γ. It passes over one filled level for every 20 anions, and up to as many empty ones that are spread over fewer than ten atoms. Our DFT code is version 0.2.0, and VASP is version 6.6.1, in our patched build r10. PET-MAD gives forces in two ways, as the gradient of its energy and by a quicker direct prediction, which needn't agree with it. This cell was quenched with the gradient, and the glasses in the method's own check against measurements with the direct forces. The optical permittivity is from r²SCAN in VASP.", "check_against_measurements": {"summary": "This method failed its check, against internal photoemission from one group on 12 channels and photoemission from seven groups on silicon. Between channels, a change in the insulator's conduction edge over the channel's valence edge was 0.68 eV off (root mean square), where 0.5 was allowed and predicting no change gives 0.70. A change of insulator was 0.69 eV off for electrons, against 0.64, and 0.87 for holes, against 0.92. Without silica, both were about twice as far off as predicting no change. Against internal photoemission, the conduction edges of insulators other than silica lay 0.5 eV too low on silicon, on average, and 0.5 eV too high on germanium. Barriers for holes were 0.7 eV too high on average, and Al₂O₃'s and HfO₂'s on silicon 0.9 to 2.3 eV too high. Nine of the alloy channels weren't compared, SiGe among them. The channel's gap, which the barrier for electrons subtracts, is unchecked, as are the density, the permittivity and the bonds.", "properties": {}}, "caveats": ["By our own rule, a cell is partly crystallised if its cations' strongest Bragg peak is over half a perfect crystal's. Glassy ones have 0.15 to 0.4 of it, and some lie between.", "The hybrid's gaps of these glasses can miss those of real films by about 2 eV either way. Silica's is 9.9 eV against a measured 8.9 (Afanas'ev and Stesmans, 2000)."], "quench_ps": 13.8, "partly_crystallised": false, "density_g_cm3": 3.039, "optical_permittivity_zz": 3.068, "gap_ev": {"r2scan": 3.418, "hse06": 4.488, "dielectric_dependent_pbe0": 5.968, "dielectric_dependent_pbe0_with_vibrations": 5.576}, "cations": {"B": {"anions_around": 3.056, "median_bond_angstrom": 1.373}, "Nb": {"anions_around": 5.111, "median_bond_angstrom": 1.911}}, "largest_force_left_ev_angstrom": 0.051, "structure_from_learned_potential": {"lattice_angstrom": [[11.874, 0.0, 0.0], [0.0, 11.874, 0.0], [0.0, 0.0, 11.874]], "sites_fractional": [["Nb", 0.1328, 0.7089, 0.4372], ["B", 0.5907, 0.44, 0.3948], ["Nb", 0.1201, 0.1548, 0.6864], ["O", 0.1581, 0.1792, 0.3553], ["B", 0.7086, 0.0227, 0.6421], ["O", 0.8086, 0.6276, 0.5065], ["B", 0.6595, 0.1431, 0.8222], ["O", 0.9596, 0.1737, 0.3949], ["O", 0.487, 0.6537, 0.3981], ["O", 0.8654, 0.6648, 0.316], ["O", 0.8391, 0.666, 0.8933], ["Nb", 0.8679, 0.3006, 0.7502], ["O", 0.3957, 0.3044, 0.7843], ["O", 0.5477, 0.7698, 0.6318], ["O", 0.6139, 0.6045, 0.9165], ["O", 0.7178, 0.8493, 0.9969], ["O", 0.0992, 0.0964, 0.9995], ["O", 0.1125, 0.0346, 0.5774], ["B", 0.1722, 0.9547, 0.5174], ["Nb", 0.8284, 0.206, 0.4823], ["B", 0.7102, 0.5697, 0.5037], ["B", 0.6461, 0.8284, 0.6549], ["O", 0.9756, 0.1824, 0.7523], ["O", 0.7201, 0.2393, 0.3952], ["Nb", 0.7028, 0.7363, 0.8894], ["O", 0.1595, 0.7626, 0.2984], ["O", 0.2091, 0.0592, 0.7805], ["B", 0.6427, 0.4033, 0.1932], ["Nb", 0.2426, 0.2613, 0.4916], ["O", 0.2798, 0.4054, 0.5024], ["O", 0.363, 0.2054, 0.3854], ["O", 0.5456, 0.192, 0.8048], ["O", 0.2519, 0.9906, 0.4364], ["O", 0.1502, 0.8902, 0.0889], ["O", 0.9658, 0.768, 0.1737], ["Nb", 0.9553, 0.107, 0.0881], ["O", 0.676, 0.052, 0.7459], ["Nb", 0.118, 0.7227, 0.1241], ["O", 0.3311, 0.5129, 0.2933], ["Nb", 0.3195, 0.0733, 0.3206], ["Nb", 0.726, 0.0069, 0.0471], ["O", 0.6274, 0.7109, 0.2692], ["O", 0.1227, 0.4739, 0.8988], ["O", 0.6207, 0.901, 0.3194], ["O", 0.0865, 0.5541, 0.382], ["Nb", 0.2248, 0.0095, 0.0284], ["Nb", 0.373, 0.5348, 0.4296], ["O", 0.529, 0.8077, 0.8749], ["O", 0.9741, 0.7262, 0.4724], ["O", 0.283, 0.532, 0.7274], ["O", 0.8879, 0.9995, 0.9957], ["Nb", 0.5149, 0.4975, 0.9821], ["O", 0.5926, 0.4137, 0.0888], ["O", 0.5011, 0.4326, 0.4632], ["O", 0.3108, 0.8982, 0.9332], ["O", 0.1912, 0.2765, 0.7897], ["O", 0.0674, 0.6852, 0.9786], ["O", 0.9089, 0.5054, 0.0407], ["O", 0.7426, 0.2352, 0.8114], ["O", 0.0308, 0.0914, 0.2292], ["O", 0.779, 0.088, 0.5765], ["B", 0.5076, 0.302, 0.8161], ["O", 0.2784, 0.7008, 0.102], ["O", 0.5964, 0.9956, 0.1456], ["B", 0.05, 0.1492, 0.3282], ["Nb", 0.9032, 0.3959, 0.1375], ["B", 0.3491, 0.6229, 0.6979], ["O", 0.9404, 0.2624, 0.0547], ["O", 0.9094, 0.4301, 0.8171], ["O", 0.4249, 0.9977, 0.7468], ["O", 0.6342, 0.5931, 0.5881], ["O", 0.6716, 0.9229, 0.5967], ["O", 0.2781, 0.0688, 0.1662], ["B", 0.8765, 0.7529, 0.2403], ["Nb", 0.4003, 0.8539, 0.8152], ["B", 0.3844, 0.6813, 0.1371], ["O", 0.3417, 0.1218, 0.9416], ["O", 0.6919, 0.4893, 0.4241], ["O", 0.8419, 0.3242, 0.5957], ["O", 0.443, 0.5981, 0.6343], ["O", 0.3602, 0.451, 0.9463], ["O", 0.4312, 0.7379, 0.2263], ["O", 0.7137, 0.7918, 0.7405], ["O", 0.7875, 0.8298, 0.2355], ["O", 0.577, 0.4071, 0.284], ["O", 0.0998, 0.2643, 0.5663], ["B", 0.6807, 0.8117, 0.2747], ["B", 0.067, 0.5181, 0.278], ["B", 0.8838, 0.6707, 0.4313], ["Nb", 0.3531, 0.1375, 0.7915], ["O", 0.0994, 0.5748, 0.1832], ["O", 0.0049, 0.4185, 0.2574], ["O", 0.5588, 0.3912, 0.8604], ["O", 0.3305, 0.7271, 0.7428], ["O", 0.4624, 0.0146, 0.2942], ["O", 0.6686, 0.0968, 0.9376], ["B", 0.514, 0.7008, 0.2991], ["B", 0.543, 0.6545, 0.6145], ["O", 0.8031, 0.1039, 0.1519], ["O", 0.1577, 0.8448, 0.5301], ["B", 0.5615, 0.9717, 0.2522], ["O", 0.7568, 0.3867, 0.196], ["Nb", 0.2511, 0.4199, 0.8347], ["Nb", 0.989, 0.5835, 0.8771], ["O", 0.2629, 0.6373, 0.4973], ["O", 0.4528, 0.6083, 0.0772], ["O", 0.2933, 0.18, 0.6185], ["O", 0.0243, 0.6334, 0.7475]]}, "structure_after_r2scan": {"lattice_angstrom": [[11.777, -0.054, 0.115], [-0.054, 11.787, -0.263], [0.115, -0.263, 11.89]], "sites_fractional": [["Nb", 0.1387, 0.7071, 0.4429], ["B", 0.5923, 0.4299, 0.3865], ["Nb", 0.1124, 0.1497, 0.6851], ["O", 0.1478, 0.1923, 0.3541], ["B", 0.7157, 0.0166, 0.6402], ["O", 0.8173, 0.6124, 0.5075], ["B", 0.6553, 0.1413, 0.8214], ["O", 0.9456, 0.192, 0.3865], ["O", 0.4905, 0.6502, 0.4059], ["O", 0.8664, 0.6677, 0.322], ["O", 0.8406, 0.6674, 0.895], ["Nb", 0.8621, 0.3017, 0.7542], ["O", 0.3981, 0.3072, 0.7699], ["O", 0.5573, 0.7608, 0.6296], ["O", 0.6089, 0.6084, 0.9158], ["O", 0.7134, 0.8496, 0.0019], ["O", 0.0961, 0.0833, 0.9917], ["O", 0.0953, 0.0369, 0.5663], ["B", 0.1633, 0.9584, 0.5072], ["Nb", 0.8152, 0.2078, 0.4834], ["B", 0.7161, 0.5566, 0.5012], ["B", 0.657, 0.8194, 0.6544], ["O", 0.9699, 0.1835, 0.7578], ["O", 0.6961, 0.2328, 0.4097], ["Nb", 0.7042, 0.7369, 0.8883], ["O", 0.1672, 0.7587, 0.3053], ["O", 0.2037, 0.0542, 0.7672], ["B", 0.6473, 0.3966, 0.1848], ["Nb", 0.2293, 0.2663, 0.4954], ["O", 0.2784, 0.4084, 0.5135], ["O", 0.3573, 0.2108, 0.3877], ["O", 0.5427, 0.1902, 0.7975], ["O", 0.2317, 0.9952, 0.4183], ["O", 0.1618, 0.8947, 0.104], ["O", 0.9731, 0.7711, 0.1859], ["Nb", 0.9507, 0.1113, 0.0774], ["O", 0.6788, 0.0485, 0.7441], ["Nb", 0.1253, 0.7248, 0.1323], ["O", 0.3302, 0.5074, 0.2974], ["Nb", 0.3122, 0.0817, 0.3147], ["Nb", 0.7167, 0.0128, 0.0432], ["O", 0.6318, 0.7192, 0.2828], ["O", 0.1224, 0.4706, 0.9015], ["O", 0.6213, 0.9149, 0.3219], ["O", 0.0905, 0.5519, 0.3802], ["Nb", 0.2267, 0.0105, 0.0302], ["Nb", 0.3743, 0.5298, 0.433], ["O", 0.5346, 0.8158, 0.8653], ["O", 0.9785, 0.7248, 0.4788], ["O", 0.2857, 0.5303, 0.7353], ["O", 0.8784, 0.0015, 0.9854], ["Nb", 0.5194, 0.4945, 0.9826], ["O", 0.6043, 0.4099, 0.0792], ["O", 0.5014, 0.4257, 0.456], ["O", 0.3151, 0.9027, 0.9341], ["O", 0.1963, 0.2685, 0.7931], ["O", 0.0729, 0.6885, 0.9857], ["O", 0.9087, 0.5142, 0.0466], ["O", 0.7388, 0.2351, 0.8205], ["O", 0.0237, 0.1073, 0.2195], ["O", 0.7838, 0.0842, 0.5746], ["B", 0.5085, 0.3022, 0.8063], ["O", 0.2871, 0.7019, 0.1075], ["O", 0.5903, 0.9973, 0.147], ["B", 0.0393, 0.1651, 0.3219], ["Nb", 0.907, 0.3976, 0.1307], ["B", 0.3515, 0.6194, 0.6996], ["O", 0.9421, 0.2646, 0.038], ["O", 0.9048, 0.4335, 0.8235], ["O", 0.4208, 0.9964, 0.7379], ["O", 0.6386, 0.5788, 0.5868], ["O", 0.6857, 0.9116, 0.5954], ["O", 0.2813, 0.0921, 0.1593], ["B", 0.8811, 0.7575, 0.2521], ["Nb", 0.4038, 0.8578, 0.81], ["B", 0.3901, 0.6784, 0.1477], ["O", 0.3349, 0.1301, 0.9315], ["O", 0.6957, 0.4785, 0.416], ["O", 0.8304, 0.325, 0.6023], ["O", 0.4462, 0.5902, 0.6349], ["O", 0.3628, 0.4457, 0.9497], ["O", 0.4347, 0.7359, 0.2393], ["O", 0.7232, 0.7855, 0.7393], ["O", 0.7946, 0.8369, 0.2512], ["O", 0.5764, 0.3997, 0.2739], ["O", 0.0892, 0.2702, 0.5776], ["B", 0.6845, 0.8219, 0.2853], ["B", 0.072, 0.5165, 0.2743], ["B", 0.8887, 0.6664, 0.4355], ["Nb", 0.3476, 0.1408, 0.7831], ["O", 0.1052, 0.5745, 0.182], ["O", 0.0089, 0.416, 0.25], ["O", 0.5619, 0.3924, 0.8524], ["O", 0.3331, 0.7273, 0.7408], ["O", 0.453, 0.013, 0.2951], ["O", 0.6539, 0.0964, 0.936], ["B", 0.5178, 0.7016, 0.3103], ["B", 0.5484, 0.6445, 0.6136], ["O", 0.7976, 0.1135, 0.1453], ["O", 0.1654, 0.8498, 0.5316], ["B", 0.5564, 0.9756, 0.2541], ["O", 0.7612, 0.3781, 0.1923], ["Nb", 0.2542, 0.4174, 0.8379], ["Nb", 0.9926, 0.5849, 0.8823], ["O", 0.2652, 0.6364, 0.5065], ["O", 0.4587, 0.5997, 0.0903], ["O", 0.2832, 0.176, 0.6094], ["O", 0.0348, 0.63, 0.7541]]}, "run_times": ["r²SCAN and HSE06 on the channel's crystal in our DFT code (8 atoms): 44 s on 16 vCPUs (Intel Xeon).", "melt and quench of the insulator on the channel with PET-MAD, 10 runs (242 atoms): 735 to 2,216 s each on 16 vCPUs (AMD EPYC, Intel Xeon).", "r²SCAN relaxation of the stack in our DFT code, 10 runs (242 atoms): 326 to 765 s each on 16 vCPUs (Intel Xeon).", "melt, quench and vibrations of the glass with PET-MAD, on its energy's gradient, 6 runs (108 atoms): 3,241 to 3,745 s each on 4 vCPUs (AMD EPYC).", "r²SCAN relaxation of the glass in our DFT code, 6 runs (108 atoms): 176 to 920 s each on 16 vCPUs (AMD EPYC, Intel Xeon).", "levels of the glass in our DFT code, once with HSE06 and twice with dielectric-dependent PBE0, 6 runs (108 atoms): 249 to 489 s each on 16 vCPUs (AMD EPYC, Intel Xeon)."]}